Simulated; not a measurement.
{"series": "ZrO2 with 4 X on cation sites and 4 N on anion sites, in a cell of 32 formula units, stress-free", "what_changes": "the element X", "about": "These values are gathered from the members' own records, and the series may have further members that aren't given here. A pair of members is compared in the methods that have both. The methods disagree on it if two put it in opposite orders, each by more than any stated margin, and it's otherwise too close to tell if one is within that margin. Signs are counted likewise. A percentage is null where the mean size is within the margin. Agreement between methods doesn't show that they're right.", "quantities": [{"quantity": "the monoclinic (P2₁/c) phase's energy over the polar phase's, in meV per formula unit"}, {"quantity": "the tetragonal (P4₂/nmc) phase's energy over the polar phase's, in meV per formula unit"}, {"quantity": "the polar phase's gap, in eV", "methods_and_checks": ["DFT, from structures that the learned potential PET-MAD proposed. Each semilocal functional has its own relaxations, and any other method is a single point on those of r²SCAN+rVV10. The gap counts a defect's level. The nearest checks against measurements follow. The HSE06 gap, against a film of Hf0.5Zr0.5O2: 6% too high on 1 value (mark 10%). This met our marks."], "agreement": {"margin": 0.03, "all methods": {"on_each_pair's_order": {"agree": 3, "disagree": 0}}, "r²SCAN against r²SCAN+rVV10": {"on_each_pair's_order": {"agree": 3, "disagree": 0}, "mean_difference": 0.0167, "mean_absolute_difference_as_percent_of_the_mean_size": 0.6}, "PBEsol against r²SCAN+rVV10": {"on_each_pair's_order": {"agree": 3, "disagree": 0}, "mean_difference": -0.363, "mean_absolute_difference_as_percent_of_the_mean_size": 12.1}, "LDA against r²SCAN+rVV10": {"on_each_pair's_order": {"agree": 3, "disagree": 0}, "mean_difference": -0.393, "mean_absolute_difference_as_percent_of_the_mean_size": 13.1}, "HSE06 against r²SCAN+rVV10": {"on_each_pair's_order": {"agree": 3, "disagree": 0}, "mean_difference": 1.02, "mean_absolute_difference_as_percent_of_the_mean_size": 33.9}}}, {"quantity": "the barrier to uniform reversal by the tetragonal structure, in meV per formula unit"}, {"quantity": "the barrier to uniform reversal across the cation planes, in meV per formula unit"}, {"quantity": "the barrier on the lowest free path found, in meV per formula unit"}, {"quantity": "the polarisation that reverses by the tetragonal structure, in μC/cm²", "methods_and_checks": ["DFT, from structures that the learned potential PET-MAD proposed. Each semilocal functional has its own relaxations, and any other method is a single point on those of r²SCAN+rVV10. The nearest checks against measurements follow, for r²SCAN+rVV10. The polarisation by the tetragonal route, against spontaneous ones inferred from Y-doped HfO2 films: 12% off on 3 values (mark 20%). This met our marks. That polarisation, against √3 times the remanent one of (111) HfO2 films with Ce, Y or Zr: 2.1 times as large on 5 values (mark 20%); the changes are 46% off; 2 of 2 go the right way. This missed our marks. A remanent value counts only the part of a film that is polar and switches."]}, {"quantity": "the polarisation that reverses across the cation planes, in μC/cm²", "methods_and_checks": ["DFT, from structures that the learned potential PET-MAD proposed. Each semilocal functional has its own relaxations, and any other method is a single point on those of r²SCAN+rVV10. The nearest checks against measurements follow, for r²SCAN+rVV10. The polarisation by the tetragonal route, against spontaneous ones inferred from Y-doped HfO2 films: 12% off on 3 values (mark 20%). This met our marks. That polarisation, against √3 times the remanent one of (111) HfO2 films with Ce, Y or Zr: 2.1 times as large on 5 values (mark 20%); the changes are 46% off; 2 of 2 go the right way. This missed our marks. A remanent value counts only the part of a film that is polar and switches."], "agreement": {"margin": 0.3, "all methods": {"on_each_pair's_order": {"agree": 0, "disagree": 0, "too_close_to_tell": 1}}, "r²SCAN against r²SCAN+rVV10": {"on_each_pair's_order": {"agree": 0, "disagree": 0, "too_close_to_tell": 1}, "mean_difference": 1.5, "mean_absolute_difference_as_percent_of_the_mean_size": 2.3}, "PBEsol against r²SCAN+rVV10": {"on_each_pair's_order": {"agree": 0, "disagree": 0, "too_close_to_tell": 1}, "mean_difference": -0.4, "mean_absolute_difference_as_percent_of_the_mean_size": 0.6}, "LDA against r²SCAN+rVV10": {"on_each_pair's_order": {"agree": 0, "disagree": 0, "too_close_to_tell": 1}, "mean_difference": -0.4, "mean_absolute_difference_as_percent_of_the_mean_size": 0.6}}}]}